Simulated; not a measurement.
{"formula": "Zr2PtGe2", "space_group": "P4/mbm", "property": "optical response and colour of a metal", "method": {"name": "r²SCAN", "program": "dft", "known_error": "In our tests on 21 metals, its reflectance near 633 nm missed the measured one by 4 percentage points in the median, but by 19 to 28 in copper, TiN and AuAl₂, and in an earlier test by 38 in VN."}, "notes": ["The spectrum is that of independent particles, without local fields or spin–orbit coupling. The free electrons' damping isn't calculated, but taken as 0.1 eV. The transitions between bands are smeared by 0.1 eV, and their lifetimes, which would smooth peaks and dips, are left out.", "A reflectance is a flat surface's at normal incidence, and the colour is that of its mirror reflection in daylight. They and ε are means over polarisations. The film is free-standing and has that mean ε, and the sunlight is AM1.5G. The sphere is far smaller than the wavelength, and a value for a range is a mean over photon energy.", "The lowest plasmon is taken as the first energy at which ε₁ rises through zero with an ε₂ under 2, or under 5 if that zero is sharp. The strongest peak of energy loss can lie far higher. Over 8 eV ε₁ often grazes zero, so the plasmon can be many eV wide, and another zero could have counted. Its energy hasn't been tested against measurement."], "values": {"unscreened_plasma_energy_of_free_electrons_eV": 2.42, "least_unscreened_plasma_energy_over_polarisations_eV": 2.33, "polarisation_of_plasmon_and_onset": "along c", "lowest_plasmon_eV": 17.13, "interband_onset_eV": null, "reflectance_percent": {"450 nm": 46, "550 nm": 47, "633 nm": 48, "650 nm": 48}, "permittivity_at_633_nm": {"ε1": 5.8, "ε2": 18}, "interband_ε2": {"0.5 eV": 35, "0.75 eV": 32, "1 eV": 30, "1.25 eV": 31, "1.5 eV": 29, "2 eV": 18, "3 eV": 15, "5 eV": 11}, "colour_CIELAB": {"L*": 74, "a*": 0, "b*": 2, "C*": 2}, "sunlight_absorbed_by_an_opaque_piece_percent": 48, "daylight_through_a_10_nm_film_percent": 25, "width_of_hyperbolic_range_eV": 0.0, "absorption_of_a_small_sphere_in_water_um2_per_um3": {"400 to 700 nm": 13, "700 to 1350 nm": 4.4}, "mean_interband_ε2_from_800_to_2500_nm": 32}, "structure": {"cell": {"a": 6.565, "c": 4.127}, "sites": [["Zr", "4g", 0.1718, 0.6718, 0], ["Pt", "2b", 0, 0, 0.5], ["Ge", "4h", 0.3667, 0.8667, 0.5]], "relaxed_in": "r²SCAN", "starting_structure": "a calculated one from the Open Quantum Materials Database"}, "ground_state": {"method": "r²SCAN", "program": "dft", "energy_above_hull_meV_per_atom": 129, "magnetic_order": "none"}, "notes_on_the_results": {"notes": ["The free electrons' plasma energy is 2.42 eV (2.3 across c and 2.6 along c). The plasmon is given for light polarised along c, where the crystal conducts best. That polarisation's ε₁ first rises through zero at 0.38 eV, but with an ε₂ of 36 that is too damped to count as a plasmon. The lowest zero that is sharp, or has little loss, is the plasmon at 17.13 eV.", "For light polarised along c, the ε₂ of the transitions between bands is already over 1 at 0.3 eV, the lowest energy that is looked at, so no onset is given. A clear window, in which it stays under 1 just above the plasmon, is looked for only where the plasmon lies under 5 eV.", "The absorption of a small sphere of it in water has no strong, clear peak between 0.5 and 5 eV, but rises to 39 μm² per μm³ by 5 eV. The sphere's plasmon needs ε₁ near −3.5 and a small ε₂.", "From 5.37 eV to 5.88 eV, ε₁ is negative for one polarisation and positive for another, and that is the widest of several such stretches. But to count as hyperbolic it has to be larger in size than ε₂ in both, and no such range is 0.05 eV wide. Within that stretch it comes nearest at 5.80 eV, where ε is −1.6 + 12i across c and 1.9 + 15i along c."]}, "run_times": {"this_property": ["r²SCAN single point with independent-particle optics (10 atoms, 350 k-points, 175-point k-mesh for the optics, 155 bands, k·p interpolation between the k-points): 1.9 min on 4 vCPUs (Intel Xeon)."]}}